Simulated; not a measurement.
{"formula": "Sc2Te", "space_group": "Pnma", "property": "lattice thermal conductivity", "of": {"temperature_K": 600}, "method": {"name": "the phonons' Boltzmann equation with three-phonon, four-phonon and isotope scattering but none by electrons, and wave-like tunnelling between branches, on forces from r²SCAN", "program": "The DFT code, phono3py 4.13 and FourPhonon 1.3, with our own scripts for the force constants", "known_error": "In our test on six metals, against the lattice's part in published calculations that have the electrons' scattering, three came within 15% and three were about 2 to 4 times too high, and four carbides and nitrides that we checked for their high values were 4 to 9 times too high."}, "notes": ["The conductivity is a mean over directions, for the perfect lattice as it is at 0 K, whether or not that survives to this temperature.", "The force constants were fitted to the forces in 40 randomly displaced supercells, without the long-range forces of Born charges, which need a gap.", "In r²SCAN the crystal has no gap, or one of under 0.1 eV. Heat that electrons carry, which is most of a good metal's, is left out, and so is their scattering of phonons. In our test, InAs, InSb and black phosphorus, whose calculated gaps are under 0.1 eV, came within 13% of their measured conductivities. Cu, TiC and θ-TaN came within 15% of the lattice's part in published calculations that have that scattering, but W was 4 times as high. Al was about 2 to 3.5 times as high as published even without it. TiN, HfN, TaC and NbC, which were checked for their high values, were 4 to 9 times as high as published lattice parts.", "The strongest bonds set the cubic forces' share, which says little of a loosely held atom.", "The carriers' medians are weighted by the heat that each mode carries, and that of the free path needn't be the product of the other two. These medians follow whichever modes still carry the heat, so more scattering can raise them.", "Branches are counted from the lowest at each wavevector.", "The phonons' mesh has 165 wavevectors, and a listed mode's share of the heat is that of all its equivalent wavevectors together. The modes nearest Γ also stand for the longer waves that the mesh misses, so their shares, and those of the lowest frequencies, depend on the mesh.", "Tunnelling between branches is in the conductivity, and is left out of the shares of the heat and of the medians.", "The grains' walls are taken to scatter every phonon. The values by axis within one grain have the bulk crystal's tunnelling.", "An element's sites are numbered in the order in which the structure lists them.", "The heat capacity and the diffusivity too are the vibrations' alone.", "The supercells' electrons are smeared by 0.2 eV, which weakens any anomaly that comes from the Fermi surface.", "Wavevectors q are in the reciprocal axes of the conventional cell.", "The values leave out spin–orbit coupling."], "structure": {"cell": {"a": 20.206, "b": 3.945, "c": 10.707}, "sites": [["Sc", "4c", 0.0091, 0.25, 0.1058], ["Sc", "4c", 0.1072, 0.25, 0.8401], ["Sc", "4c", 0.1642, 0.25, 0.5334], ["Sc", "4c", 0.2716, 0.25, 0.2535], ["Sc", "4c", 0.3633, 0.25, 0.5685], ["Sc", "4c", 0.4683, 0.25, 0.8795], ["Te", "4c", 0.1254, 0.25, 0.2764], ["Te", "4c", 0.2351, 0.25, 0.9685], ["Te", "4c", 0.4248, 0.25, 0.1435]], "relaxed_in": "r²SCAN", "starting_structure": "a calculated one from the Materials Project"}, "values": {"conductivity_W_per_m_K": 1.2, "conductivity_by_axis_W_per_m_K": {"a": 0.89, "b": 1.4, "c": 1.2}, "isotopically_pure_conductivity_W_per_m_K": 1.2, "conductivity_in_100_nm_grains_W_per_m_K": 0.99, "conductivity_by_axis_within_one_100_nm_grain_W_per_m_K": {"a": 0.77, "b": 1.3, "c": 0.93}, "frequency_below_which_heat_is_carried_in_100_nm_grains_cm-1": {"50%": 49, "90%": 109}, "percent_of_heat_by_the_lowest_three_branches_in_100_nm_grains": 43, "lattice_thermal_diffusivity_mm2_per_s": 0.68, "isochoric_heat_capacity_MJ_per_m3_K": 1.72, "heat_carriers": {"median_free_path_nm": 15, "median_speed_km_per_s": 2.5, "median_lifetime_ps": 6.0, "percent_of_heat_capacity_that_carries_half_the_heat": 0.59}, "frequency_below_which_heat_is_carried_cm-1": {"50%": 44, "90%": 97}, "percent_of_heat_by_frequency_cm-1": {"0 to 40": 44, "40 to 60": 28, "60 to 80": 14, "80 to 100": 5, "100 to 120": 3, "120 to 140": 2, "over 140": 5}, "percent_of_heat_by_branch": {"1": 17, "2": 17, "3": 15, "4": 9, "5": 11, "6": 3, "7 to 108": 28}, "modes_that_carry_the_most_heat": [{"branch": 3, "at": "q = (0, 0, 1/5)", "equivalent_wavevectors": 2, "frequency_cm-1": 31, "speed_km_per_s": 4.9, "lifetime_ps": 18, "percent_of_heat": 4.9}, {"branch": 3, "at": "q = (0, 1/11, 0)", "equivalent_wavevectors": 2, "frequency_cm-1": 34, "speed_km_per_s": 4.3, "lifetime_ps": 14, "percent_of_heat": 3.9}, {"branch": 5, "at": "q = (1/3, 1/11, 1/5)", "equivalent_wavevectors": 8, "frequency_cm-1": 56, "speed_km_per_s": 4.0, "lifetime_ps": 6.0, "percent_of_heat": 3.8}, {"branch": 4, "at": "q = (1/3, 0, 1/5)", "equivalent_wavevectors": 4, "frequency_cm-1": 40, "speed_km_per_s": 4.4, "lifetime_ps": 9.0, "percent_of_heat": 3.4}, {"branch": 5, "at": "q = (1/3, 1/11, 0)", "equivalent_wavevectors": 4, "frequency_cm-1": 47, "speed_km_per_s": 4.5, "lifetime_ps": 7.1, "percent_of_heat": 3.3}, {"branch": 1, "at": "q = (0, 1/11, 1/5)", "equivalent_wavevectors": 4, "frequency_cm-1": 26, "speed_km_per_s": 2.5, "lifetime_ps": 19, "percent_of_heat": 2.7}, {"branch": 1, "at": "q = (0, 1/11, 0)", "equivalent_wavevectors": 2, "frequency_cm-1": 24, "speed_km_per_s": 3.1, "lifetime_ps": 14, "percent_of_heat": 2.1}, {"branch": 2, "at": "q = (1/3, 0, 1/5)", "equivalent_wavevectors": 4, "frequency_cm-1": 27, "speed_km_per_s": 3.2, "lifetime_ps": 10, "percent_of_heat": 2.1}], "heat_capacity_weighted_anharmonic_linewidth_percent_of_frequency": 2.9, "cubic_forces_at_classical_thermal_displacements_percent_of_harmonic": 25, "four_phonon_percent_of_heat_carrying_phonons_scattering": 9, "tunnelling_percent_of_conductivity": 22}, "ground_state": {"method": "r²SCAN", "program": "dft", "energy_above_hull_meV_per_atom": 0, "magnetic_order": "none"}, "notes_on_the_results": {"notes": ["The conductivity would be 8% higher without four-phonon scattering, and 1% lower in the relaxation-time approximation.", "Our own correction for the longest sound waves, which phono3py's mesh samples poorly, gives 13% of the conductivity.", "Tunnelling isn't calculated again for the mean values without four-phonon scattering, with one isotope of each element and in grains, but is held at 0.26 W/(m K).", "By the fitted force constants, the lowest optical mode at Γ is 42 cm⁻¹, moving the atoms mostly along c, with 67% of its kinetic energy on Te (37% on Te2 and 18% on Te1) and 33% on Sc (11% on Sc4); and the lowest mode of the waves that double the cell, at q = (1/2, 0, 0), is 22 cm⁻¹, moving the atoms mostly along c, with 60% of its kinetic energy on Te (21% on Te2 and 20% on Te1) and 40% on Sc. Under 40 cm⁻¹ the fit can be off by tens of cm⁻¹, and can hide a weak instability.", "A separate calculation of its harmonic spectrum, by frozen waves, found no imaginary mode at its own wavevectors."]}, "run_times": {"this_property": ["Drawing of randomly displaced supercells: 2 s on 4 vCPUs (Intel Xeon).", "r²SCAN single point, 44 runs: from 2.4 min (144 atoms, 2×2×2 k-mesh) to 7.9 min (180 atoms, 12 k-points) on 16 vCPUs (AMD EPYC), summing to 3.2 h.", "phono3py and FourPhonon, phonon Boltzmann transport with three-phonon scattering and randomly sampled four-phonon processes, after a fit of force constants to given forces (36 atoms, 165 three-phonon q-points): 7.5 min on 16 vCPUs (AMD EPYC).", "Together these used 54 vCPU-hours."]}}